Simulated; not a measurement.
{"formula": "Na2Cr2US6", "space_group": "C2/m", "property": "magnetic ordering temperature, exchange couplings and magnons", "method": {"name": "r²SCAN fit to collinear orders' energies, with a classical Monte Carlo", "program": "The DFT code and UppASD 6.0.2", "known_error": "On insulators in our tests, it came within a quarter of the measured ordering temperature for 8 of 17, and was mostly too high."}, "notes": ["These values belong to the calculated collinear order, which may well not be the real one, and another order would have others.", "The couplings are from the energies of collinear orders, with the relaxed crystal held. 23 runs were made, in cells of up to 22 atoms. The k-meshes have 48 to 100 points.", "The Curie–Weiss temperature is much rougher than an ordering temperature, and can have the wrong sign where couplings compete.", "For Cr, Mn, Fe and Ni, r²SCAN's couplings are about 1.2 to 2.2 times too strong (judging by Alaei et al., arXiv:2504.15764). Classical spins order too low, which partly hides that in the temperature.", "The remaining notes are on the crystal's structure and ground state.", "A partly filled 5f shell has several states in r²SCAN, and a calculation can end in one that is up to 0.1 eV per atom above the lowest, with another gap and another ranking of the magnetic orders.", "The ground state's moments on uranium are the spins alone, without the orbital moments that spin–orbit coupling brings. The real moments on uranium, and their order, may be quite different, or they may vanish.", "r²SCAN puts the filled 5f levels of uranium too high and the empty ones too low, so the real gap may be much wider than r²SCAN's.", "The ground state's two gaps alone don't show whether spin–orbit coupling has inverted the bands.", "r²SCAN can choose the wrong magnetic order, or give one to a crystal that really has none."], "caution": "Some of these results are doubtful; see the notes after them.", "structure": {"cell": {"a": 6.244, "b": 11.103, "c": 7.03, "beta": 107.1}, "sites": [["Na", "4g", 0, 0.1622, 0], ["Cr", "4h", 0, 0.3333, 0.5], ["U", "2c", 0, 0, 0.5], ["S", "4i", 0.293, 0, 0.2905], ["S", "8j", 0.2447, 0.1822, 0.7064]], "relaxed_in": "r²SCAN", "starting_structure": "a calculated one from the Alexandria database"}, "values": {"curie_temperature_K": null}, "ground_state": {"method": "r²SCAN", "program": "dft", "energy_above_hull_meV_per_atom": 21, "magnetic_order": "ferromagnetic", "kind_of_order_is_decided_in_this_method": false}, "notes_on_the_results": {"notes": ["Because of the f moments of U, none of the figures below is given as a value.", "They are fitted to E = −Σ J e·e over pairs of unit vectors, so a positive J favours parallel spins. There are 14 couplings, out to 7.3 Å, which take in those of longer bonds. Of the couplings, 7 are too small to tell from none, and taken as none. The fit misses the energies by 1.2 meV per spin, where those energies span 54 meV per spin. With only 8 of the couplings it misses by 1.8, so the others may be standing in for something else, and the results are rough. The spins are Cr 3.0 and U 2.0 μB, by the orders' net moments. Spin–orbit coupling is left out, and the functional describes the f moments of U badly, so what follows may be far from the truth.", "The chief couplings in meV, each with the first atom's number of such neighbours: Cr–Cr +11.2 (2 at 3.63 Å), +13.9 (1 at 3.70 Å), −2.2 (4 at 6.37 Å), +2.9 (2 at 7.26 Å); Cr–U +15.3 (2 at 3.63 Å), +4.9 (1 at 3.70 Å); U–U −8.4 (2 at 6.24 Å).", "All of one atom's couplings add up to: Cr +69.0, U +54.3 meV.", "In the model this order is stable against every small turn, so no spiral, canting or other order lies lower.", "In a classical Monte Carlo (UppASD) it orders at 93 K, against 250 K in mean field. In one direction its order has next to no stiffness, since its layers or chains are hardly coupled or since couplings cancel, and a lone layer or chain of such spins never quite orders. So the Monte Carlo's figure is only an estimate: the temperature at which the order spreads across the finite sample that was simulated, or across one of its layers. Whether and where the real crystal orders would depend on its anisotropy and on quantum fluctuations, which are left out. The Curie–Weiss temperature is +244 K for these classical spins.", "Magnons, by UppASD's linear spin-wave theory without anisotropy: their band is 95 meV wide, and some spins twist almost freely, at least in one direction, so no stiffness is given for the long waves.", "With the same couplings, quantum spins that all had one S would have mean-field and Curie–Weiss temperatures (S + 1)/S times as large as these classical ones. But the model's moments differ in size, and if the real spins do too, no such factor holds.", "The remaining notes are on the crystal's structure and ground state.", "The magnetic order is undecided, since the lowest states are too close to rank with confidence.", "The gap depends on the order: in r²SCAN and on the same k-points, another state, with opposed spins and no net moment, has a gap that is 0.07 eV wider."]}, "run_times": {"this_property": ["r²SCAN single point, 20 runs (22 atoms, spin-polarised): from 14 s to 1.8 min (both of those: 48 k-points) on 16 vCPUs, summing to 12 min.", "r²SCAN single point, 3 runs (11 atoms, 100 k-points, spin-polarised): 37 to 66 s each on 4 vCPUs (Intel Xeon), summing to 2.7 min.", "UppASD, classical Heisenberg Monte Carlo temperature scan with the model's ground state and spin waves (3 spins and 16 couplings per cell, supercells of some thousands of spins): 34 s on 16 vCPUs (Intel Xeon).", "Together these used 3.5 vCPU-hours."]}}